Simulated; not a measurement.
{"series": "Kinks in the step along [001] on Ta(110)", "what_changes": "the kinks' spacing", "about": "These values are gathered from the members' own records, and the series may have further members that aren't given here. A pair of members is compared in the methods that have both. The methods disagree on it if two put it in opposite orders, each by more than any stated margin, and it's otherwise too close to tell if one is within that margin. Signs are counted likewise. A percentage is null where the mean size is within the margin. Agreement between methods doesn't show that they're right.", "quantities": [{"quantity": "the kink's energy, in meV", "methods_and_checks": ["Single points in VASP on PBEsol's structures, each stretched to the method's own bulk lattice, at 0 K and with no reconstruction. The slabs are about 12.5 Å thick, with 0.3 eV of smearing. The method missed our check against ten measured kink energies: r²SCAN+rVV10 was within about 35% on Cu, Ag and Ni, up to 53% high on Pt, and far off on Pb. It was far off on TiN too, in a comparison that isn't like for like."], "members": [{"member": "8.2 Å", "r²SCAN+rVV10": 301.0, "PBEsol": 274.0, "RPBE": 257.0, "LDA": 267.0}, {"member": "11.5 Å", "r²SCAN+rVV10": 307.0, "PBEsol": 279.0, "RPBE": 262.0, "LDA": 271.0}], "agreement": {"margin": 15.0, "all methods": {"on_each_member's_sign": {"agree": 2, "disagree": 0}, "on_each_pair's_order": {"agree": 0, "disagree": 0, "too_close_to_tell": 1}}, "PBEsol against r²SCAN+rVV10": {"on_each_member's_sign": {"agree": 2, "disagree": 0}, "on_each_pair's_order": {"agree": 0, "disagree": 0, "too_close_to_tell": 1}, "mean_difference": -27.5, "mean_absolute_difference_as_percent_of_the_mean_size": 9.0, "mean_absolute_difference_in_changes_between_members_as_percent_of_their_mean_size": null}, "RPBE against r²SCAN+rVV10": {"on_each_member's_sign": {"agree": 2, "disagree": 0}, "on_each_pair's_order": {"agree": 0, "disagree": 0, "too_close_to_tell": 1}, "mean_difference": -44.5, "mean_absolute_difference_as_percent_of_the_mean_size": 14.6, "mean_absolute_difference_in_changes_between_members_as_percent_of_their_mean_size": null}, "LDA against r²SCAN+rVV10": {"on_each_member's_sign": {"agree": 2, "disagree": 0}, "on_each_pair's_order": {"agree": 0, "disagree": 0, "too_close_to_tell": 1}, "mean_difference": -35.0, "mean_absolute_difference_as_percent_of_the_mean_size": 11.5, "mean_absolute_difference_in_changes_between_members_as_percent_of_their_mean_size": null}}}]}